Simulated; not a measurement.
{"formula": "Pd3Bi2", "space_group": "Ibam", "property": "band gap", "method": {"name": "HSE06, without phonons or spin–orbit coupling, but for the values that name the coupling", "program": "dft", "known_error": "In our tests HSE06 closed several narrow gaps, of up to 0.3 eV, and an optical one of 0.75 eV. A zero can also be false where the real crystal has a lower symmetry."}, "structure": {"cell": {"a": 6.678, "b": 11.363, "c": 5.437}, "sites": [["Pd", "4a", 0, 0, 0.25], ["Pd", "8j", 0.1423, 0.4032, 0], ["Bi", "8j", 0.2444, 0.1552, 0]], "relaxed_in": "r²SCAN", "starting_structure": "a calculated one from the Alexandria database"}, "values": {"band_gap_eV": 0.0, "band_gap_with_spin_orbit_eV": 0.0}, "ground_state": {"method": "r²SCAN", "program": "dft", "energy_above_hull_meV_per_atom": 17, "band_gap_eV": 0.0, "band_gap_with_spin_orbit_eV": 0.0, "magnetic_order": "none"}, "notes_on_the_results": {"notes": ["When HSE06 is made self-consistent with spin–orbit coupling, there is still no gap."]}, "run_times": {"this_property": ["HSE06 single point with band energies (10 atoms, 75 k-points, bands at 9 k-points): 33 s on 16 vCPUs (AMD EPYC).", "r²SCAN+SOC single point with band energies (10 atoms, 135 k-points, with a search for the band edges over many further k-points): 37 s on 16 vCPUs (AMD EPYC).", "HSE06+SOC single point with band energies (10 atoms, 75 k-points, bands at 2 k-points): 3.1 min on 32 vCPUs (AMD EPYC).", "Together these used 2.0 vCPU-hours."]}}